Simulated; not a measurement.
{"formula": "NaCuMnSe2", "space_group": "P3m1", "property": "band gap", "method": {"name": "HSE06, without phonons or spin–orbit coupling", "program": "dft", "known_error": "In our tests on 44 magnetic insulators of 3d metals, HSE06 missed the measured gap, mostly an edge of absorption, by 0.7 eV on average, and was usually too wide."}, "notes": ["Whether the gap is direct is judged in the zone of the magnetic cell, which is 4 times as large as the crystal's primitive cell and folds its bands.", "The remaining notes are on the crystal's structure and ground state.", "r²SCAN can choose the wrong magnetic order, or give one to a crystal that really has none."], "caution": "The crystal's structure or ground state is in some doubt; see the notes after the results.", "structure": {"cell": {"a": 4.091, "c": 7.163}, "sites": [["Na", "1a", 0, 0, 0], ["Cu", "1b", "1/3", "2/3", 0.3532], ["Mn", "1c", "2/3", "1/3", 0.59], ["Se", "1b", "1/3", "2/3", 0.7217], ["Se", "1c", "2/3", "1/3", 0.2446]], "relaxed_in": "r²SCAN", "starting_structure": "a calculated one from the Materials Project"}, "values": {"band_gap_eV": 1.77, "gap_type": "direct", "least_direct_gap_eV": 1.77}, "ground_state": {"method": "r²SCAN", "program": "dft", "energy_above_hull_meV_per_atom": 12, "band_gap_eV": 1.12, "magnetic_order": "antiferromagnetic"}, "notes_on_the_results": {"notes": ["The remaining notes are on the crystal's structure and ground state.", "The crystal lies 12 meV per atom above another structure of this formula, one from our own calculations in space group C2/m.", "A non-collinear magnetic order, of which none was calculated, is likely to be lower."]}, "run_times": {"this_property": ["HSE06 single point with band energies (20 atoms, 3×3×3 k-mesh, bands at 6 k-points, spin-polarised): 4.2 min on 32 vCPUs (AMD EPYC)."]}}